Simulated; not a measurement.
{"material": "Ag/Ta", "family": "boundaries between two metals", "design": {"metal": "Ag", "partner": "Ta"}, "subject": "The boundary between the closest-packed planes of two metals", "method": "The DFT code: r²SCAN with PAW at 420 eV and Gaussian smearing of 0.2 eV, extrapolated to none, with Fe, Co and Ni ferromagnetic. A periodic stack has five closest-packed layers of each metal, in the smallest cell of any rotation that matches within 3%, or else 5%. The learned potential PET-OMat picks the best of 16 translations and sets the stack's period, and DFT then relaxes the atoms. Co is fcc. The clean faces are slabs of eight layers.", "check_against_measurements": {"summary": "Seven pairs were compared with values from hot multilayers and particles: Ag/Ni (0.76 J/m² for epitaxial layers, Josell 1993, or 0.44, Lewis 2000, while ours is turned by 30°), Ag/Co and Ag/Fe (An 2002 and 2003), Al/Pb (Shi 2002), Cu/Co (Watanabe 2008), Cu/Fe (0.52 to 3.3, Monzen 2002 and others) and Cu/Mo (only the geometric mean of an estimate of 0.5 to 2.0, Yeom 2024). The change between two pairs was 0.19 J/m² off, against 0.51 for predicting no change, but for the two pairs that were measured lowest, ours were 4.0 and 2.1 times the values for the same planes. No pair with Au or an hcp metal was checked, and nor was the work of separation.", "properties": {"energy of the boundary between the two metals": {"bar": "missed, with an error of 0.58 in the logarithm of the ratio between two pairs, against a bar of 0.45 and 1.07 for predicting no change, though it met an easier bar of 0.30 J/m² in their difference", "least_change_taken_as_resolved": "0.3 J/m²"}}}, "limits": "The boundary is abrupt, clean and at 0 K, and whether the two metals would mix or react there isn't tested. Its rotation is the one that gives a small cell, which needn't be the lowest in energy, and a real film may choose another. The result is the mean of the stack's two boundaries.", "values": [{"property": "energy of the boundary between the two metals", "value": 0.917, "unit": "J/m²"}, {"property": "work of separation", "value": 2.564, "unit": "J/m²"}], "report": "Ag is fcc, with neighbours 2.903 Å apart in its (111) plane, whose clean face costs 0.91 J/m².\nTa is bcc, with neighbours 2.862 Å apart in its (110) plane, whose clean face costs 2.57 J/m².\nThe joint's cell sets 15 Ag against 14 Ta in each of five layers. To fit, their closest-packed rows are turned 11° apart, and they share a mismatch of 1.6%. The learned potential PET-OMat found and first relaxed its structure, and r²SCAN in the DFT code relaxed its atoms further if its forces asked for that. The stack's period is the potential's, and DFT's stress corrects the energy for it.\nAt 0 K the boundary costs 0.92 J/m² over the equally strained crystals. Parting it into the two unstrained, clean faces takes 2.56 J/m².", "cells": [{"cell": "periodic stack of the two metals", "k_mesh": [4, 3, 2], "energy_eV": -1266385.0900111666, "stress_GPa": [[0.6901, -1.0217, -0.0075], [-1.0217, -0.8174, -0.0177], [-0.0075, -0.0177, -0.432]], "total_site_moment_bohr_magnetons": 0.0, "start_made_by": "relaxation in the learned potential PET-OMat", "start_angstrom": {"symbols": ["Ag", "Ag", "Ag", "Ag", "Ag", "Ag", "Ag", "Ag", "Ag", "Ag", "Ag", "Ag", "Ag", "Ag", "Ag", "Ag", "Ag", "Ag", "Ag", "Ag", "Ag", "Ag", "Ag", "Ag", "Ag", "Ag", "Ag", "Ag", "Ag", "Ag", "Ag", "Ag", "Ag", "Ag", "Ag", "Ag", "Ag", "Ag", "Ag", "Ag", "Ag", "Ag", "Ag", "Ag", "Ag", "Ag", "Ag", "Ag", "Ag", "Ag", "Ag", "Ag", "Ag", "Ag", "Ag", "Ag", "Ag", "Ag", "Ag", "Ag", "Ag", "Ag", "Ag", "Ag", "Ag", "Ag", "Ag", "Ag", "Ag", "Ag", "Ag", "Ag", "Ag", "Ag", "Ag", "Ta", "Ta", "Ta", "Ta", "Ta", "Ta", "Ta", "Ta", "Ta", "Ta", "Ta", "Ta", "Ta", "Ta", "Ta", "Ta", "Ta", "Ta", "Ta", "Ta", "Ta", "Ta", "Ta", "Ta", "Ta", "Ta", "Ta", "Ta", "Ta", "Ta", "Ta", "Ta", "Ta", "Ta", "Ta", "Ta", "Ta", "Ta", "Ta", "Ta", "Ta", "Ta", "Ta", "Ta", "Ta", "Ta", "Ta", "Ta", "Ta", "Ta", "Ta", "Ta", "Ta", "Ta", "Ta", "Ta", "Ta", "Ta", "Ta", "Ta", "Ta", "Ta", "Ta", "Ta", "Ta", "Ta", "Ta", "Ta", "Ta", "Ta"], "cell": [[8.647379, 0.0, 0.0], [1.520741, 12.581096, 0.0], [-0.564125, -0.405048, 23.650364]], "positions": [[9.495884, 5.043857, -0.087599], [7.127934, 3.865905, 2.320315], [5.610899, 3.015473, 4.737588], [8.430671, 4.739811, 7.135477], [5.573236, 3.247095, 9.572233], [8.596889, 2.605648, 0.017173], [5.654947, 1.354561, 2.38822], [4.182326, 0.482182, 4.794382], [6.985329, 2.202219, 7.235517], [4.672341, 0.749515, 9.597405], [4.921054, 0.208394, -0.138888], [4.097086, -1.123323, 2.34764], [2.706572, -2.025748, 4.735293], [5.623299, -0.406626, 7.224315], [3.817774, -1.728205, 9.5521], [8.457046, 10.253394, -0.017891], [7.005286, 8.99219, 2.308347], [5.619624, 8.053881, 4.609341], [8.605879, 9.664172, 7.205015], [7.303094, 8.393651, 9.615606], [7.575451, 7.791028, -0.136191], [5.616733, 6.415457, 2.209981], [4.158576, 5.511892, 4.579468], [7.082715, 7.17457, 7.064934], [6.48353, 5.790105, 9.566339], [6.713271, 5.298795, -0.15015], [4.243729, 3.817604, 2.238515], [2.735556, 2.990442, 4.715439], [5.536299, 4.69083, 7.072691], [2.774905, 3.484804, 9.479868], [5.783498, 2.788034, -0.119645], [2.754538, 1.313001, 2.374246], [1.302093, 0.489476, 4.853548], [4.100711, 2.170127, 7.156805], [1.899078, 1.030078, 9.580029], [1.957467, -0.031834, -0.109514], [1.198248, -1.150842, 2.413261], [-0.179512, -2.011154, 4.822431], [2.740937, -0.379309, 7.200043], [1.03367, -1.452446, 9.59031], [5.570265, 10.193291, -0.182923], [4.127858, 8.947988, 2.223573], [2.729966, 8.061771, 4.612185], [5.7268, 9.634895, 7.080582], [4.428096, 8.411907, 9.431671], [4.646905, 7.636616, -0.242704], [2.748042, 6.363402, 2.218918], [1.261287, 5.560802, 4.638303], [4.207713, 7.173946, 6.904128], [3.654366, 5.930512, 9.402948], [3.731596, 5.096542, -0.231439], [1.369132, 3.814061, 2.353719], [-0.162227, 3.055442, 4.798435], [2.662319, 4.717536, 6.971019], [-0.094901, 3.46108, 9.644299], [2.802965, 2.550709, -0.161184], [-0.11986, 1.34546, 2.534754], [-1.593179, 0.51983, 4.885378], [1.209641, 2.231226, 7.167274], [-1.021667, 0.916969, 9.700671], [-0.870273, 0.138844, 0.051733], [-1.668952, -1.112721, 2.510819], [-3.063937, -2.01555, 4.792575], [-0.155196, -0.346182, 7.255546], [-1.936625, -1.625984, 9.686597], [2.610334, 10.000897, -0.093906], [1.232949, 8.949928, 2.308983], [-0.153596, 8.072586, 4.690644], [2.852803, 9.682298, 7.124702], [1.619568, 8.623327, 9.556359], [1.704686, 7.511786, -0.125867], [-0.150403, 6.417326, 2.257675], [-1.616382, 5.552629, 4.665041], [1.338437, 7.208535, 7.044562], [0.803646, 6.03614, 9.590633], [15.830141, 20.235777, 11.945953], [16.492335, 18.032403, 14.214033], [15.84454, 20.282243, 16.536788], [16.507307, 18.037378, 18.859585], [15.841172, 20.31281, 21.061691], [18.099107, 18.481453, 12.000597], [18.756863, 16.243672, 14.238317], [18.097672, 18.486705, 16.542153], [18.746147, 16.23244, 18.87629], [18.101573, 18.495527, 21.126273], [12.661198, 19.417616, 11.925409], [13.30756, 17.138973, 14.213133], [12.646161, 19.384254, 16.532306], [13.300502, 17.131694, 18.851183], [12.64738, 19.358151, 21.060762], [14.892293, 17.548546, 11.931508], [15.548376, 15.339411, 14.234242], [14.900872, 17.585931, 16.534056], [15.562293, 15.337859, 18.881204], [14.903223, 17.60306, 21.057753], [17.15378, 15.775517, 12.025145], [17.809434, 13.54233, 14.265153], [17.152922, 15.790482, 16.560274], [17.806919, 13.539923, 18.903004], [17.161993, 15.815198, 21.150222], [11.709214, 16.724649, 11.978747], [12.366273, 14.44364, 14.242284], [11.703035, 16.687877, 16.545685], [12.351107, 14.432699, 18.883745], [11.705018, 16.649931, 21.086007], [13.947476, 14.872727, 11.963163], [14.604346, 12.637884, 14.249933], [13.957086, 14.889184, 16.555973], [14.61845, 12.646671, 18.89263], [13.955831, 14.893938, 21.091418], [16.209299, 13.066435, 12.05111], [16.865063, 10.83785, 14.257965], [16.209637, 13.093254, 16.575882], [16.870379, 10.851029, 18.897578], [16.219573, 13.132853, 21.169687], [10.756178, 14.020046, 12.041129], [11.422965, 11.741839, 14.247512], [10.759983, 13.991062, 16.571261], [11.405174, 11.742538, 18.896435], [10.747847, 13.952759, 21.158896], [13.015089, 12.192995, 11.978116], [13.661353, 9.938205, 14.231468], [13.012134, 12.193493, 16.566199], [13.671541, 9.954846, 18.872428], [13.013013, 12.189636, 21.104268], [15.268202, 10.355139, 12.024764], [15.9162, 8.140189, 14.224012], [15.266564, 10.396449, 16.562784], [15.930649, 8.157316, 18.867696], [15.272403, 10.43685, 21.128708], [9.816003, 11.309567, 12.044456], [10.479671, 9.043823, 14.224483], [9.817188, 11.294566, 16.574581], [10.463306, 9.051106, 18.877673], [9.806201, 11.267944, 21.184119], [12.076946, 9.516188, 11.946881], [12.723516, 7.246826, 14.203887], [12.068416, 9.49837, 16.547993], [12.724527, 7.254812, 18.844396], [12.069747, 9.485145, 21.086958], [8.870668, 8.601013, 12.011503], [9.537192, 6.35457, 14.213872], [8.874392, 8.599622, 16.552822], [9.520831, 6.351333, 18.859786], [8.865907, 8.59451, 21.1502]]}, "relaxed_by_dft_angstrom": {"symbols": ["Ag", "Ag", "Ag", "Ag", "Ag", "Ag", "Ag", "Ag", "Ag", "Ag", "Ag", "Ag", "Ag", "Ag", "Ag", "Ag", "Ag", "Ag", "Ag", "Ag", "Ag", "Ag", "Ag", "Ag", "Ag", "Ag", "Ag", "Ag", "Ag", "Ag", "Ag", "Ag", "Ag", "Ag", "Ag", "Ag", "Ag", "Ag", "Ag", "Ag", "Ag", "Ag", "Ag", "Ag", "Ag", "Ag", "Ag", "Ag", "Ag", "Ag", "Ag", "Ag", "Ag", "Ag", "Ag", "Ag", "Ag", "Ag", "Ag", "Ag", "Ag", "Ag", "Ag", "Ag", "Ag", "Ag", "Ag", "Ag", "Ag", "Ag", "Ag", "Ag", "Ag", "Ag", "Ag", "Ta", "Ta", "Ta", "Ta", "Ta", "Ta", "Ta", "Ta", "Ta", "Ta", "Ta", "Ta", "Ta", "Ta", "Ta", "Ta", "Ta", "Ta", "Ta", "Ta", "Ta", "Ta", "Ta", "Ta", "Ta", "Ta", "Ta", "Ta", "Ta", "Ta", "Ta", "Ta", "Ta", "Ta", "Ta", "Ta", "Ta", "Ta", "Ta", "Ta", "Ta", "Ta", "Ta", "Ta", "Ta", "Ta", "Ta", "Ta", "Ta", "Ta", "Ta", "Ta", "Ta", "Ta", "Ta", "Ta", "Ta", "Ta", "Ta", "Ta", "Ta", "Ta", "Ta", "Ta", "Ta", "Ta", "Ta", "Ta", "Ta", "Ta"], "cell": [[8.647379, 0.0, 0.0], [1.520741, 12.581096, 0.0], [-0.564125, -0.405048, 23.650364]], "positions": [[9.499768, 5.021169, -0.056231], [7.124102, 3.861293, 2.324761], [5.61262, 3.015948, 4.740994], [8.431457, 4.749608, 7.113916], [5.573094, 3.223952, 9.545077], [8.585269, 2.598344, 0.048505], [5.656084, 1.351641, 2.401429], [4.187379, 0.486334, 4.804388], [6.988185, 2.210917, 7.215515], [4.668703, 0.727256, 9.569747], [4.920062, 0.224133, -0.102589], [4.101004, -1.120283, 2.368205], [2.707871, -2.022645, 4.740085], [5.628861, -0.405788, 7.210898], [3.829321, -1.750287, 9.522567], [8.46716, 10.265503, 0.008072], [7.004913, 8.996823, 2.322651], [5.619948, 8.053674, 4.61057], [8.598714, 9.658819, 7.180669], [7.290247, 8.386449, 9.577733], [7.567159, 7.815914, -0.106953], [5.610047, 6.41163, 2.225159], [4.157508, 5.510942, 4.586309], [7.079238, 7.173827, 7.048722], [6.502154, 5.76471, 9.533933], [6.71952, 5.321013, -0.121994], [4.238644, 3.807363, 2.263824], [2.737654, 2.98996, 4.723864], [5.534465, 4.695655, 7.066345], [2.777626, 3.49984, 9.449985], [5.776797, 2.81156, -0.085071], [2.754884, 1.303322, 2.395079], [1.306544, 0.488337, 4.856444], [4.101775, 2.177075, 7.155883], [1.899305, 1.054352, 9.548602], [1.960961, -0.058209, -0.075598], [1.200219, -1.155104, 2.424805], [-0.179099, -2.013555, 4.818505], [2.745443, -0.376193, 7.198675], [1.048325, -1.42935, 9.562798], [5.574171, 10.198472, -0.141178], [4.133043, 8.951816, 2.245653], [2.7285, 8.061723, 4.611798], [5.724439, 9.631035, 7.065393], [4.407289, 8.410387, 9.402727], [4.637424, 7.638196, -0.200371], [2.746804, 6.357991, 2.233203], [1.257585, 5.559489, 4.631623], [4.204554, 7.179294, 6.891377], [3.676486, 5.927581, 9.367395], [3.73385, 5.088459, -0.187903], [1.368701, 3.800205, 2.367265], [-0.162688, 3.055796, 4.789793], [2.659966, 4.729055, 6.959475], [-0.092047, 3.471257, 9.603694], [2.794894, 2.536727, -0.121194], [-0.118381, 1.338347, 2.547608], [-1.590532, 0.519651, 4.880105], [1.207768, 2.241636, 7.151181], [-1.02189, 0.921307, 9.657259], [-0.868369, 0.140834, 0.088657], [-1.666683, -1.11428, 2.52265], [-3.063763, -2.014728, 4.790888], [-0.155062, -0.346892, 7.239646], [-1.927107, -1.63026, 9.643825], [2.615865, 9.971064, -0.061688], [1.233293, 8.947092, 2.315958], [-0.156017, 8.068888, 4.682373], [2.848742, 9.686284, 7.114923], [1.603165, 8.655201, 9.52112], [1.691175, 7.488959, -0.09702], [-0.156309, 6.413341, 2.258444], [-1.619741, 5.54932, 4.659636], [1.334639, 7.213896, 7.027763], [0.817257, 6.053288, 9.556161], [15.834825, 20.241697, 11.913091], [16.492999, 18.032483, 14.212311], [15.843496, 20.280179, 16.535099], [16.504477, 18.037542, 18.863135], [15.832557, 20.306655, 21.099573], [18.103701, 18.485274, 11.967148], [18.757136, 16.245503, 14.235611], [18.097558, 18.485197, 16.540762], [18.747556, 16.231091, 18.881987], [18.100365, 18.496631, 21.159443], [12.660866, 19.42203, 11.893843], [13.305985, 17.140519, 14.205079], [12.646439, 19.383822, 16.529499], [13.299979, 17.13016, 18.851423], [12.649115, 19.359933, 21.098909], [14.897081, 17.551207, 11.905769], [15.550061, 15.338887, 14.231645], [14.899677, 17.583065, 16.532422], [15.560449, 15.337779, 18.882412], [14.896545, 17.595288, 21.096648], [17.160254, 15.78234, 11.989571], [17.809718, 13.543524, 14.262964], [17.154326, 15.789921, 16.560545], [17.807303, 13.539634, 18.910628], [17.160525, 15.816732, 21.179515], [11.70671, 16.724536, 11.945606], [12.364338, 14.446285, 14.234611], [11.703167, 16.686452, 16.54446], [12.351094, 14.430851, 18.885754], [11.708208, 16.649819, 21.123614], [13.949985, 14.873899, 11.933898], [14.606283, 12.637756, 14.243957], [13.956833, 14.886798, 16.555447], [14.618307, 12.646685, 18.894549], [13.951109, 14.888619, 21.128999], [16.216109, 13.074221, 12.012351], [16.864903, 10.839603, 14.256593], [16.210593, 13.092917, 16.577168], [16.868534, 10.85124, 18.904937], [16.217674, 13.131861, 21.201937], [10.753714, 14.018767, 12.001758], [11.421401, 11.745529, 14.24258], [10.760311, 13.989067, 16.571611], [11.405634, 11.740576, 18.897942], [10.750422, 13.951673, 21.192916], [13.017309, 12.195358, 11.945593], [13.663249, 9.939117, 14.224237], [13.012442, 12.193154, 16.566619], [13.670969, 9.95429, 18.872806], [13.013164, 12.188693, 21.139681], [15.275911, 10.36321, 11.98861], [15.914698, 8.140908, 14.221056], [15.266216, 10.395561, 16.563076], [15.926897, 8.157528, 18.87279], [15.267074, 10.432328, 21.163285], [9.813253, 11.308154, 12.007223], [10.477533, 9.047625, 14.222645], [9.816246, 11.292664, 16.575434], [10.46436, 9.048615, 18.87815], [9.807082, 11.265334, 21.213767], [12.075503, 9.520424, 11.921488], [12.723502, 7.248119, 14.194244], [12.068782, 9.498881, 16.546877], [12.723006, 7.253039, 18.843952], [12.073113, 9.487806, 21.122454], [8.866468, 8.601008, 11.976544], [9.537395, 6.357869, 14.209877], [8.873514, 8.597462, 16.552089], [9.521409, 6.348946, 18.863748], [8.865824, 8.592559, 21.177345]]}}], "run_times": ["r²SCAN equation of state in the DFT code, 2 runs (1 atoms): 13 to 14 s each on 16 vCPUs (Intel Xeon).", "search for the joint's structure with the learned potential PET-OMat (145 atoms): 93 s on 16 vCPUs (Intel Xeon).", "r²SCAN relaxation (145 atoms): 1,120 s on 60 vCPUs (AMD EPYC).", "r²SCAN energy of the strained crystal, 4 runs (1 atoms): 14 to 44 s each on 16 vCPUs (AMD EPYC, Intel Xeon).", "r²SCAN relaxation, 2 runs (8 atoms): 14 to 31 s each on 16 vCPUs (AMD EPYC, Intel Xeon)."]}